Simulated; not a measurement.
{"formula": "SmRh3Si2", "space_group": "P6/mmm", "property": "phonon spectrum", "method": {"name": "harmonic phonons by finite displacements in r²SCAN", "program": "Our DFT code for the forces and phonopy 4.13 for the interpolation, with our own scripts for the force constants and sums", "known_error": "In our tests of r²SCAN, 11 of 136 crystals with a measured structure had an imaginary mode, and in 7 crystals whose lowest mode was at 20i to 73i cm⁻¹, VASP's lay within 9 cm⁻¹ of it."}, "notes": ["The force constants are from frozen waves at 6 distinct wavevectors, on a superlattice that is at least 11 Å across.", "The electrons are smeared by 0.15 eV, which weakens any anomaly that comes from the Fermi surface.", "The zone's boundary is listed only where a wave doubles the cell.", "In a metal an imaginary mode can depend on the functional: in our test on a compound without moments, one of about 70i cm⁻¹ in r²SCAN was a real 75 in PBEsol.", "The k-points can move a metal's low modes far: in our tests a denser mesh raised one by half in one metal, and made a large imaginary one real in another.", "The dispersion's lines are in the reciprocal axes of the conventional cell, and run from Γ up to the wave that doubles the primitive cell. A point with * is interpolated, which is least sure for the lowest branches, and can make a real mode imaginary.", "A negative frequency is an imaginary one.", "Our tests of these vibrations against measurement had no crystal with a partly filled 4f shell in the core.", "The remaining notes are on the crystal's structure and ground state.", "A real form can lie above another if it is made at high pressure or temperature. DFT can also misrank two forms, as r²SCAN puts rutile above anatase, and hcp Co above bcc.", "Sm is calculated as trivalent, with its 4f electrons held in the core, so their moment and levels are left out. Its PAW file is pslibrary's, regenerated with an added f projector that was set by agreement with VASP."], "caution": "Some of these results are doubtful; see the notes after them.", "values": {"has_imaginary_modes": true, "most_imaginary_frequency_cm-1": -127, "most_imaginary_at": "L", "highest_frequency_cm-1": 478, "optical_frequencies_at_gamma_cm-1": [55, 97, 99, 99, 123, 123, 209, 209, 275, 275, 284, 327, 327, 387, 415], "frequencies_at_zone_boundary_cm-1": {"L": [-127, 40, 85, 93, 95, 116, 130, 136, 140, 206, 213, 226, 286, 287, 290, 291, 415, 436], "A": [-108, -108, 85, 85, 89, 89, 96, 127, 179, 201, 225, 225, 289, 289, 290, 290, 405, 478], "M": [50, 74, 86, 100, 111, 123, 129, 140, 158, 182, 212, 252, 264, 302, 307, 318, 394, 402]}, "dispersion_cm-1": {"(ζ, 0, 0)": {"ζ = 0": [0, 0, 0, 55, 97, 99, 99, 123, 123, 209, 209, 275, 275, 284, 327, 327, 387, 415], "ζ = 1/8*": [28, 29, 51, 58, 97, 102, 104, 124, 124, 207, 209, 273, 276, 280, 326, 326, 387, 413], "ζ = 1/4*": [44, 53, 73, 94, 94, 114, 118, 125, 126, 199, 210, 270, 270, 281, 323, 324, 389, 410], "ζ = 3/8*": [49, 68, 89, 91, 109, 124, 128, 130, 144, 188, 211, 259, 266, 291, 316, 320, 392, 405], "ζ = 1/2": [50, 74, 86, 100, 111, 123, 129, 140, 158, 182, 212, 252, 264, 302, 307, 318, 394, 402]}, "(ζ, ζ, 0)": {"ζ = 0": [0, 0, 0, 55, 97, 99, 99, 123, 123, 209, 209, 275, 275, 284, 327, 327, 387, 415], "ζ = 1/6*": [46, 66, 80, 95, 102, 105, 125, 127, 132, 195, 212, 266, 270, 283, 321, 322, 390, 408], "ζ = 1/4*": [50, 86, 100, 104, 108, 112, 122, 130, 161, 177, 220, 251, 269, 293, 314, 316, 394, 403], "ζ = 1/3*": [51, 96, 96, 114, 114, 118, 118, 131, 163, 171, 236, 236, 270, 304, 304, 312, 398, 398], "ζ = 1/2": [50, 74, 86, 100, 111, 123, 129, 140, 158, 182, 212, 252, 264, 302, 307, 318, 394, 402]}, "(0, 0, ζ)": {"ζ = 0": [0, 0, 0, 55, 97, 99, 99, 123, 123, 209, 209, 275, 275, 284, 327, 327, 387, 415], "ζ = 1/8*": [36, 36, 62, 84, 99, 99, 99, 119, 119, 212, 212, 274, 275, 275, 320, 320, 399, 417], "ζ = 1/4": [63, 63, 89, 89, 97, 98, 98, 100, 137, 218, 218, 250, 279, 279, 305, 305, 417, 431], "ζ = 3/8*": [-68, -68, 78, 78, 94, 94, 98, 119, 169, 218, 223, 223, 285, 285, 293, 293, 409, 464], "ζ = 1/2": [-108, -108, 85, 85, 89, 89, 96, 127, 179, 201, 225, 225, 289, 289, 290, 290, 405, 478]}}, "density_of_states": {"bin_width_cm-1": 25, "percent_of_modes": [0, 1, 5, 14, 17, 7, 2, 3, 9, 3, 4, 14, 6, 0, 0, 1, 7, 2, 1, 0], "percent_imaginary": 3.1}, "mean_frequency_cm-1": null, "zero_point_energy_meV_per_atom": null, "vibrational_entropy_J_per_K_mol_atoms": null, "isochoric_heat_capacity_J_per_K_mol_atoms": null}, "structure": {"cell": {"a": 5.536, "c": 3.639}, "sites": [["Sm", "1a", 0, 0, 0], ["Rh", "3g", 0.5, 0, 0.5], ["Si", "2c", "1/3", "2/3", 0]], "relaxed_in": "r²SCAN", "starting_structure": "a calculated one from the Materials Project"}, "ground_state": {"method": "r²SCAN", "program": "our DFT code", "energy_above_hull_meV_per_atom": 45, "magnetic_order_without_4f_moments": "none"}, "notes_on_the_results": {"notes": ["The imaginary modes weren't calculated again with more k-points, although too few can make one where the bands are steep.", "There are imaginary modes at 2 of the 6 wavevectors that were calculated. The lowest calculated mode is 127i cm⁻¹ at L. It has 63% of its kinetic energy on Rh and 31% on Si. Si moves furthest. So the crystal, as calculated, would distort at 0 K, unless zero-point motion prevents it. Heat can make such a structure stable, which harmonic phonons can't show.", "The sums over the modes don't count as values, since they need every mode to be real. With every imaginary mode, which is 3.1% of all, taken as a real one of the same size, the sums over the zone give a mean frequency of 198 cm⁻¹, a zero-point energy of 36.9 meV per atom, and at 298 K an entropy of 31.7 and a heat capacity of 22.7 J/(K·mol of atoms). The lowest gap in the spectrum runs from 327 to 387 cm⁻¹.", "The remaining notes are on the crystal's structure and ground state.", "The crystal lies 45 meV per atom above another structure of this formula, one built by analogy with a form of CeRh₃Si₂, in space group Imma."]}, "run_times": {"this_property": ["Our DFT code, r²SCAN single point (6 atoms, 1,600 k-points): 26 s on 4 vCPUs (Intel Xeon).", "Our DFT code, r²SCAN single point, 20 runs: from 27 s (6 atoms, 1,600 k-points) to 4.2 min (24 atoms, 400 k-points) on 16 vCPUs, summing to 34 min.", "phonopy, phonon spectrum and thermal properties from given force constants (6 atoms): 2 s on 4 vCPUs (AMD EPYC).", "phonopy, phonon density of states from given force constants (6 atoms): 2 s on 4 vCPUs (AMD EPYC).", "phonopy, phonon dispersion from given force constants (6 atoms): 2 s on 4 vCPUs (AMD EPYC).", "Together these used 9.1 vCPU-hours."]}}